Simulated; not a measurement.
{"formula": "BiSe", "space_group": "P-3m1", "property": "Seebeck coefficient against doping and temperature", "of": {"carriers": "holes"}, "method": {"name": "Boltzmann equation at a constant relaxation time, on r²SCAN's bands with spin–orbit coupling and without rVV10", "program": "The DFT code and BoltzTraP2 26.3.1", "known_error": "In our tests on six undoped semimetals at 300 K, it had the wrong sign in four, and missed the measured coefficients by 9 to 177 μV/K. In later tests with the DFT code on ScAs and WSi₂, whose bands overlap by over 1 eV, it had the right signs, and missed their small coefficients by up to 7 μV/K. In our tests on 18 doped crystals with gaps under 1 eV in r²SCAN, it missed 76 measured coefficients by 24 μV/K in the median, and nine in ten by under 100. Our checks add no k-points between the lines that a note describes, so a value can occasionally be off by several times what they show, above all where many bands cross near an edge, as in a supercell."}, "notes": ["Each mass is that of one parabolic band with as many holes and the same conductivity or Seebeck coefficient. Those are of the holes alone, and count the undoped crystal's own among them.", "While one sign of carrier conducts, the coefficient depends on how the relaxation time changes with energy, and not on its length. The second set of values has scattering in proportion to the density of states, which in doped crystals missed measurements by more, nearly always falling short, and sometimes had the wrong sign. Among undoped semimetals it had the measured sign in CoSi, NbP, NbAs, TaAs and ScAs, but on r²SCAN's bands not in Fe₂VAl.", "Doping only moves the Fermi level in the static crystal's bands, which is crude at 10²¹ per cm³. Phonon drag and polarons are left out, and whether the crystal can be so doped or so heated isn't calculated."], "caution": "Some of these results are doubtful; see the notes after them.", "values": {"net_doping_per_cm3": [1e+18, 1e+19, 1e+20, 1e+21], "seebeck_coefficient_microvolt_per_K": {"300 K": [-26, -17, 53, 4], "600 K": [-40, -37, -1, 18], "900 K": [-57, -55, -34, 32]}, "seebeck_coefficient_with_scattering_by_density_of_states_microvolt_per_K": {"300 K": [-41, -38, -13, 7], "600 K": [-59, -58, -39, 17], "900 K": [-53, -52, -43, 19]}, "seebeck_coefficient_by_axis_microvolt_per_K": {"a": {"300 K": [-28, -19, 54, 5], "600 K": [-36, -33, 3, 19], "900 K": [-47, -45, -25, 33]}, "c": {"300 K": [24, 25, 29, -18], "600 K": [-136, -131, -84, -16], "900 K": [-210, -210, -198, -35]}}, "conductivity_over_relaxation_time_1e18_per_ohm_m_s": {"300 K": [7.2, 7.1, 8.1, 23], "600 K": [12, 12, 12, 22], "900 K": [17, 16, 16, 22]}, "conductivity_over_relaxation_time_by_axis_1e18_per_ohm_m_s": {"a": {"300 K": [10, 10, 12, 34], "600 K": [17, 17, 17, 33], "900 K": [23, 23, 22, 32]}, "c": {"300 K": [0.96, 0.98, 1.2, 0.95], "600 K": [1.6, 1.6, 1.4, 1.0], "900 K": [3.2, 3.2, 2.6, 1.2]}}, "undoped_seebeck_coefficient_microvolt_per_K": {"300 K": -27, "600 K": -41, "900 K": -58}, "undoped_seebeck_coefficient_with_scattering_by_density_of_states_microvolt_per_K": {"300 K": -42, "600 K": -59, "900 K": -53}, "undoped_seebeck_coefficient_by_axis_microvolt_per_K": {"a": {"300 K": -29, "600 K": -36, "900 K": -47}, "c": {"300 K": 23, "600 K": -137, "900 K": -211}}, "undoped_conductivity_over_relaxation_time_1e18_per_ohm_m_s": {"300 K": 7.2, "600 K": 12, "900 K": 17}, "undoped_conductivity_over_relaxation_time_by_axis_1e18_per_ohm_m_s": {"a": {"300 K": 10, "600 K": 17, "900 K": 23}, "c": {"300 K": 0.96, "600 K": 1.6, "900 K": 3.2}}, "undoped_carriers_of_each_sign_per_cm3": {"300 K": 3.8e+19, "600 K": 9.6e+19, "900 K": 1.6e+20}, "fermi_level_below_the_valence_band_top_eV": {"300 K": [0.03, 0.03, 0.07, 0.28], "600 K": [0.02, 0.02, 0.05, 0.28], "900 K": [0.01, 0.02, 0.04, 0.28]}, "conductivity_mass_in_electron_masses": {"300 K": [0.34, 0.35, 0.45, 1.2], "600 K": [0.6, 0.61, 0.65, 1.3], "900 K": [0.8, 0.8, 0.83, 1.3]}, "seebeck_mass_in_electron_masses": {"300 K": [0.85, 0.86, 0.95, 0.14], "600 K": [0.91, 0.91, 0.9, 0.34], "900 K": [0.82, 0.81, 0.8, 0.5]}, "highest_power_factor_over_relaxation_time_1e10_W_per_m_K2_s": {"300 K": 4.5, "600 K": 3.5, "900 K": 2.3}, "doping_at_that_power_factor_per_cm3": {"300 K": 2e+20, "600 K": 4e+20, "900 K": 8e+20}, "seebeck_coefficient_at_that_power_factor_microvolt_per_K": {"300 K": 63, "600 K": 47, "900 K": 33}, "overlap_of_these_bands_eV": 0.03}, "structure": {"cell": {"a": 4.211, "c": 23.486}, "sites": [["Bi", "2c", 0, 0, 0.1227], ["Bi", "2d", "1/3", "2/3", 0.2838], ["Bi", "2d", "1/3", "2/3", 0.5375], ["Se", "2c", 0, 0, 0.3495], ["Se", "2d", "1/3", "2/3", 0.0585], ["Se", "2d", "1/3", "2/3", 0.7958]], "relaxed_in": "r²SCAN+rVV10", "starting_structure": "a calculated one from the Materials Project"}, "ground_state": {"method": "r²SCAN+rVV10", "program": "dft", "energy_above_hull_meV_per_atom": 5, "magnetic_order": "none"}, "notes_on_the_results": {"notes": ["The undoped crystal's own electrons and holes change the coefficient by 10 μV/K or more up to 10²⁰ per cm³ at 300 K, up to 10²⁰ at 600 K and up to 10²¹ at 900 K, and the second set's often at heavier doping and lower temperature too. Those values, of which some even have their sign reversed, hang on the overlap, and on giving electrons and holes the same relaxation time. r²SCAN can close a real gap. HSE06 gives these bands no gap.", "The bands have an overlap of 0.03 eV, against an overlap of 0.15 eV without spin–orbit coupling. A narrow gap or an overlap can change much with the method, and these results with it.", "The sums count the calculated bands' states within 1.2 eV of the band edges, with BoltzTraP2's limit on the Fermi function's argument (fd._FD_XMAX) set to 60. For the second set, our script finds the mean squared velocity at each energy in bins of 0.005 meV, on up to eight randomly shifted k-meshes.", "BoltzTraP2 interpolated the bands from 1,348 k-points that symmetry leaves distinct, and misses further points near the edges by about 1 meV. The crystal's lattice planes lie up to 23.5 Å apart, so each k-point near a band edge was put on a line of 16 across the zone, at right angles to those planes. As a check, the sums were repeated with lines of half as many, and with a Fourier series that is smoother from one line to the next, and on a coarser mesh of the interpolated bands, each time with other random shifts. That changes the given tables of Seebeck coefficients and conductivities by 4% or less, with a coefficient's size taken as at least 86 μV/K and at most 500.", "If the real crystal has a gap, even HSE06 may leave it too narrow or closed, since the structure was relaxed without one, which can move the bonds that set it.", "The undoped values hang on the overlap, and the coefficient above all on the assumption that electrons and holes have the same relaxation time.", "The values without an axis are for grains of all orientations side by side. It can conduct under 5% as well along c as it does at best, so the coefficient there is of little use, and a few carriers of the other sign can set it.", "The highest power factor is sought among the dopings of 10¹⁷ to 10²¹ per cm³ that give the coefficient the carriers' own sign, and leave the Fermi level within 0.5 eV of the overlap. At 300, 600 and 900 K its coefficient is under 100 μV/K in size, so the carriers' own conduction of heat would leave a poor thermoelectric.", "The remaining notes are on the crystal's structure and ground state.", "Learned potentials relaxed some other structures of this formula and put them higher, and DFT didn't calculate them, so one may still be lower.", "The ground state's bands, in r²SCAN+rVV10, touch or overlap only slightly, and that functional can close a real gap."]}, "run_times": {"this_property": ["r²SCAN single point, 2 runs (12 atoms): 8 s (36 k-points) and 21 s (288 k-points) on 4 vCPUs (AMD EPYC).", "r²SCAN single point with band energies, 3 runs (12 atoms, 200 k-points): from 8 s (bands at 23 k-points) to 26 s (bands at 232 k-points) on 16 vCPUs (AMD EPYC), summing to 45 s.", "r²SCAN+SOC single point with band energies, 10 runs (12 atoms, 200 k-points): from 33 s (bands at 19 k-points) to 4.7 min (bands at 183 k-points) on 16 vCPUs, summing to 20 min.", "BoltzTraP2, band interpolation and Boltzmann transport, 4 runs (12 atoms, 9 bands): from 30 s (680 irreducible k-points) to 72 s (1,348 irreducible k-points) on 4 vCPUs (AMD EPYC), summing to 3.8 min.", "Together these used 5.9 vCPU-hours."]}}